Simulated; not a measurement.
{"formula": "LaRh", "space_group": "Cmcm", "property": "electron–phonon coupling and superconductivity", "method": {"name": "Harmonic phonons and their coupling to the electrons by linear response in r²SCAN, without spin–orbit coupling, and then the isotropic Eliashberg equations, with an assumed μ* of 0.13, the conventional value (arXiv:cond-mat/9604124), which we take at the phonons' root mean square energy", "program": "dft", "known_error": "In our tests on 39 superconductors it gave 0.3 to 5.5 times the measured transition temperature, and typically 1.3 times, on 20 its λ was typically 1.5 times the value inferred from experiment, and a few metals that hardly superconduct, or don't, got transitions of up to 12 K."}, "notes": ["The mesh of phonons stands for a supercell 12 Å wide. The electrons' smearing of 0.4 eV, with which the phonons were calculated, can hide a weak charge-density wave. For the sums over the Fermi surface, the phonons and their coupling were interpolated onto a much denser mesh.", "A transition temperature of zero means that none was found down to 0.1 K."], "caution": "Some of these results are doubtful; see the notes after them.", "structure": {"cell": {"a": 3.972, "b": 11.518, "c": 4.13}, "sites": [["La", "4c", 0, 0.1383, 0.25], ["Rh", "4c", 0, 0.4118, 0.25]], "relaxed_in": "r²SCAN", "starting_structure": "a calculated one from the Materials Project"}, "values": {"electron_phonon_coupling_lambda": 0.23, "lambda_by_the_element_that_moves": {"La": 0.11, "Rh": 0.12}, "three_lowest_branches_share_of_lambda_percent": 40, "most_strongly_coupled_share_of_the_zone_that_gives_half_of_lambda_percent": 34, "superconducting_temperature_K": 0.0, "superconducting_temperature_at_other_mu_star_K": {"0.10": 0, "0.16": 0}, "superconducting_temperature_anisotropic_K": 0.0, "sommerfeld_coefficient_with_phonon_enhancement_mJ_per_K2_per_mol_of_formula_units": 1.9, "states_of_both_spins_at_fermi_level_per_eV_per_atom": 0.33, "plasma_energy_eV": 3.0, "root_mean_square_fermi_speed_1e6_m_per_s": 0.51, "coupling_weighted_logarithmic_mean_phonon_energy_meV": 8.5, "coupling_weighted_root_mean_square_phonon_energy_meV": 10, "lambda_times_mean_square_phonon_energy_meV2": 23, "phonon_energy_below_which_half_of_lambda_lies_meV": 9.2, "highest_phonon_energy_meV": 20}, "ground_state": {"method": "r²SCAN", "program": "dft", "energy_above_hull_meV_per_atom": 43, "magnetic_order": "none"}, "notes_on_the_results": {"notes": ["The density of states is averaged over much less than 0.1 eV, and a mean over that range differs from it.", "With an eighth of the points on the mesh for the Fermi surface, λ comes out 2% higher. The full mesh's density of states is within 3% of the converged one. The phonons' own mesh wasn't refined. At q = (0, 1, 0), q = (0, 1, 0.5), q = (0.5, 0.5, 0) and q = (0.5, 0.5, 0.5) in the reciprocal axes of the cell that is given, where a distortion would double the primitive cell, the phonons are merely interpolated, so an instability there could be missed.", "The remaining notes are on the crystal's structure and ground state.", "The crystal lies 43 meV per atom above another structure of this formula, one from Alexandria in space group P6_3/mmc."]}, "run_times": {"this_property": ["r²SCAN single point (4 atoms, 120 k-points): 6 s on 4 vCPUs (AMD EPYC).", "r²SCAN relaxation (4 atoms, 400 k-points, 4 steps): 13 s on 4 vCPUs (AMD EPYC).", "r²SCAN relaxation (4 atoms, 2,304 k-points, 4 steps): 15 s on 16 vCPUs (AMD EPYC).", "r²SCAN DFPT electron–phonon coupling with its ground state, Boltzmann resistivity and Eliashberg equations (4 atoms, 324 k-points, 12-point q-mesh, 12,000-point fine k- and q-mesh): 44 min on 16 vCPUs (AMD EPYC).", "Together these used 12 vCPU-hours."]}}